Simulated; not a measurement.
{"formula": "K2YbMgAs2", "space_group": "P-4m2", "property": "Bader charges", "method": {"name": "r²SCAN+rVV10, with Bader's analysis of the density", "program": "our DFT code", "known_error": "In our tests on over 100 crystals, our DFT code's and VASP's mean charges of an element differed by 0.01 e in the median, and by about 0.3 e at most, in perchlorates, where our DFT code's match a calculation with all the electrons."}, "notes": ["A Bader charge is not an oxidation state: in a salt it's usually smaller, and in an alloy it also counts how the atoms share the space.", "Our own script averages the atoms' charges, and gives any maximum of the density on a bond between two like atoms of a non-metal or metalloid to those atoms.", "The values leave out spin–orbit coupling.", "The remaining notes are on the crystal's structure and ground state.", "r²SCAN binds trivalent Yb too weakly, by about 0.6 eV for each Yb atom beyond its usual error, and divalent YbCl₂ by 0.4, in our tests against measurement.", "r²SCAN puts ytterbium's filled 4f states too high, so the real gap may be much wider than r²SCAN's.", "The ground state's two gaps alone don't show whether spin–orbit coupling has inverted the bands.", "With spin–orbit coupling a gap in r²SCAN+rVV10 is usually too narrow, unless the bands are inverted, so it needn't be nearer the real one than the gap without."], "structure": {"cell": {"a": 4.742, "c": 7.752}, "sites": [["K", "2g", 0, 0.5, 0.3666], ["Yb", "1a", 0, 0, 0], ["Mg", "1b", 0.5, 0.5, 0], ["As", "2g", 0, 0.5, 0.8044]], "relaxed_in": "r²SCAN+rVV10", "starting_structure": "a calculated one from the Open Quantum Materials Database"}, "values": {"mean_charges_e": {"K": 0.74, "Yb": 1.29, "Mg": 1.51, "As": -2.14}, "mean_basin_volumes_Å3": {"K": 24.3, "Yb": 18.4, "Mg": 8.1, "As": 49.6}}, "ground_state": {"method": "r²SCAN+rVV10", "program": "our DFT code", "energy_above_hull_meV_per_atom": 16, "magnetic_order": "none"}, "run_times": {"this_property": ["Our DFT code, r²SCAN+rVV10 single point with Bader charges (6 atoms, 216 k-points): 36 s on 4 vCPUs (Intel Xeon)."]}}